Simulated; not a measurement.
{"formula": "LaYO3", "space_group": "Pnma", "property": "relaxed structure and formation energy", "method": {"name": "r²SCAN", "program": "dft", "known_error": "On oxides and halides in our tests, it missed measured formation enthalpies by 0.07 eV per atom and volumes by 1% on average. Its competing phases and elements may have used one too. Put on one zero, their energies agreed within 0.13 meV per atom in nine of ten, but about one magnetic run in fifty ended in another state."}, "notes": ["A learned potential took the relaxation's first steps, and DFT finished it. No distortion of lower symmetry was looked for, except any that an order of spins or orbitals brings, so the crystal may be unstable against one.", "The hull is built from a list of measured and predicted phases of these elements, in the same method. Most of those were relaxed by a learned potential and then loosely by DFT, which in a few left the potential's cell as it was.", "In our tests the cohesive energies of 22 transition metals missed by 0.4 eV per atom on average, and a compound carries its elements' errors in proportion.", "A label such as O1 counts that element's sites, in the structure's order.", "The formation energy is relative to double hcp La, hcp Y (ferromagnetic in r²SCAN, unlike the real metal; the moments lower that metal by about 40 meV per Y atom) and O₂ molecules.", "The gap in r²SCAN is typically 20 to 30% too narrow, by our tests."], "structure": {"cell": {"a": 6.089, "b": 8.526, "c": 5.884}, "sites": [["La", "4c", 0.049, 0.25, 0.4843], ["Y", "4a", 0, 0, 0], ["O", "4c", 0.4405, 0.25, 0.6296], ["O", "8d", 0.1937, 0.569, 0.692]], "relaxed_in": "r²SCAN", "before_relaxation": {"source": "a calculated one from the Materials Project", "space_group": "Pnma", "cell": {"a": 6.124, "b": 8.611, "c": 5.916}, "sites": [["La", "4c", 0.0477, 0.25, 0.4841], ["Y", "4a", 0, 0, 0], ["O", "4c", 0.4373, 0.25, 0.6327], ["O", "8d", 0.193, 0.5709, 0.6911]]}}, "values": {"formation_energy_eV_per_atom": -3.761, "energy_above_hull_meV_per_atom": 16, "cohesive_energy_eV_per_atom": 7.08, "band_gap_eV": 4.97, "gap_is_direct": false, "least_direct_gap_eV": 5.01, "density_g_per_cm3": 6.0, "volume_Å3_per_atom": 15.28, "magnetic_order": "none", "dimensions_of_bonding": 3, "is_polar": false, "nearest_neighbours_Å": {"Y–O": 2.24, "La–O": 2.37}, "neighbours": {"La": "8 O at 2.37 to 3.11 Å [1 more O at 3.67 Å]", "Y": "6 O (2 at 2.24, 2 at 2.26 and 2 at 2.29 Å) [YO₆ octahedron, angles 87 to 93°]", "O1": "2 Y at 2.29 Å and 2 La at 2.37 and 2.53 Å", "O2": "2 Y at 2.24 and 2.26 Å and 3 La (1 at 2.38, 1 at 2.79 and 1 at 3.11 Å)"}, "shortest_distances_of_other_pairs_Å": {"La–Y": 3.48}, "lowest_mixture_of_other_formulas": [{"formula": "La2O3", "space_group": "P-3m1", "share_of_atoms": 0.5, "formation_energy_eV_per_atom": -3.683, "structure_is_from": "the Materials Project"}, {"formula": "Y2O3", "space_group": "Ia-3", "share_of_atoms": 0.5, "formation_energy_eV_per_atom": -3.871, "structure_is_from": "the Materials Project"}], "energy_above_that_mixture_meV_per_atom": 16}, "notes_on_the_results": {"notes": ["Through its 8 O, La shares faces with 2 Y, edges with 4 La and 4 Y, and corners with 6 La and 2 Y. Through its 6 O, Y shares faces with 2 La, edges with 4 La, and corners with 2 La and 6 Y (Y–O–Y 137 to 140°).", "Another structure of this formula, one built by analogy with a form of TmYO₃, in space group C2, lies 13 meV per atom above the crystal.", "The relaxed crystal is itself among the listed phases, one from the Materials Project, and the Materials Project or the COD lists a sample in its space group.", "No moments survive from a start with parallel spins.", "The band gap is indirect, from a point near k = (0.12, 0.03, 0.3) to Γ. The least direct gap lies at a point near k = (0, 0, 0.24). Here k is in the reciprocal axes of the conventional cell."]}, "run_times": {"relaxation_and_ground_state": ["r²SCAN single point, 2 runs (20 atoms): 12 s (36 k-points, spin-polarised) and 16 s (144 k-points) on 4 vCPUs (Intel Xeon 6975P-C).", "r²SCAN relaxation (20 atoms, 36 k-points, 6 steps): 36 s on 4 vCPUs (Intel Xeon Platinum 8259CL).", "r²SCAN single point with band energies, 3 runs (20 atoms, 36 k-points): from 12 s (bands at 15 k-points) to 22 s (bands at 36 k-points) on 4 vCPUs, summing to 54 s.", "Together these used 7.9 vCPU-minutes."]}}